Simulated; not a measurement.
{"formula": "MgGeAs2", "space_group": "I-42d", "property": "lattice thermal conductivity", "of": {"temperature_K": 600}, "method": {"name": "the phonons' Boltzmann equation with three-phonon, four-phonon and isotope scattering, and wave-like tunnelling between branches, on forces from r²SCAN", "program": "The DFT code, phono3py 4.13 and FourPhonon 1.3, with our own scripts for the force constants", "known_error": "In our test of r²SCAN near 300 K on 44 crystals that are bonded in three dimensions, it lay typically 13% above single crystals' measured values and 50% above polycrystals', and one in ten was off by a factor of 2."}, "notes": ["The crystal is taken as perfectly ordered, and any mixing of its elements on one kind of site, as in a solid solution, would usually lower the conductivity, and greatly if their masses differ widely.", "The conductivity is a mean over directions, for the perfect lattice as it is at 0 K, whether or not that survives to this temperature.", "The force constants were fitted to the forces in 140 randomly displaced supercells, with Born charges found by perturbation theory with r²SCAN.", "The strongest bonds set the cubic forces' share, which says little of a loosely held atom.", "The carriers' medians are weighted by the heat that each mode carries, and that of the free path needn't be the product of the other two. These medians follow whichever modes still carry the heat, so more scattering can raise them.", "Branches are counted from the lowest at each wavevector.", "The phonons' mesh has 1,210 wavevectors, and a listed mode's share of the heat is that of all its equivalent wavevectors together. The modes nearest Γ also stand for the longer waves that the mesh misses, so their shares, and those of the lowest frequencies, depend on the mesh. The four-phonon rates are sampled at random, so the lifetime and share of a mode that is scattered mostly that way can be far off.", "Tunnelling between branches is in the conductivity, and is left out of the shares of the heat and of the medians. Tunnelling isn't calculated again for any figure in grains, with one isotope or without four-phonon scattering.", "The grains' walls are taken to scatter every phonon.", "Wavevectors q are in the reciprocal axes of the conventional cell.", "The remaining notes are on the crystal's structure and ground state.", "The gap in r²SCAN is typically 20 to 30% too narrow, by our tests."], "values": {"conductivity_W_per_m_K": 7.2, "conductivity_by_axis_W_per_m_K": {"a": 6.9, "b": 6.9, "c": 7.7}, "isotopically_pure_conductivity_W_per_m_K": 7.2, "conductivity_in_100_nm_grains_W_per_m_K": 4.0, "lattice_thermal_diffusivity_mm2_per_s": 4.4, "isochoric_heat_capacity_MJ_per_m3_K": 1.64, "heat_carriers": {"median_free_path_nm": 79, "median_speed_km_per_s": 2.5, "median_lifetime_ps": 29, "percent_of_heat_capacity_that_carries_half_the_heat": 0.94}, "frequency_below_which_heat_is_carried_cm-1": {"50%": 44, "90%": 106}, "percent_of_heat_by_frequency_cm-1": {"0 to 20": 12, "20 to 40": 32, "40 to 60": 25, "60 to 80": 10, "80 to 100": 9, "100 to 120": 5, "120 to 140": 3, "over 140": 4}, "percent_of_heat_by_branch": {"1": 26, "2": 30, "3": 21, "4": 2, "5": 3, "6": 3, "7 to 24": 15}, "modes_that_carry_the_most_heat": [{"branch": 3, "at": "q = (1/11, 0, 1/5)", "equivalent_wavevectors": 8, "frequency_cm-1": 39, "speed_km_per_s": 4.8, "lifetime_ps": 51, "percent_of_heat": 3.8}, {"branch": 3, "at": "q = (1/11, 0, 0)", "equivalent_wavevectors": 4, "frequency_cm-1": 24, "speed_km_per_s": 4.6, "lifetime_ps": 100, "percent_of_heat": 3.6}, {"branch": 2, "at": "q = (1/11, 0, 0)", "equivalent_wavevectors": 4, "frequency_cm-1": 16, "speed_km_per_s": 3.0, "lifetime_ps": 200, "percent_of_heat": 3.1}, {"branch": 2, "at": "q = (1/11, 0, 1/5)", "equivalent_wavevectors": 8, "frequency_cm-1": 24, "speed_km_per_s": 3.0, "lifetime_ps": 90, "percent_of_heat": 2.6}, {"branch": 1, "at": "q = (1/11, 0, 0)", "equivalent_wavevectors": 4, "frequency_cm-1": 14, "speed_km_per_s": 2.6, "lifetime_ps": 170, "percent_of_heat": 2.0}, {"branch": 3, "at": "q = (1/11, 1/11, 1/5)", "equivalent_wavevectors": 8, "frequency_cm-1": 48, "speed_km_per_s": 4.8, "lifetime_ps": 30, "percent_of_heat": 1.9}, {"branch": 2, "at": "q = (1/11, 1/11, 1/5)", "equivalent_wavevectors": 8, "frequency_cm-1": 24, "speed_km_per_s": 2.5, "lifetime_ps": 100, "percent_of_heat": 1.8}, {"branch": 3, "at": "q = (1/11, 1/11, 0)", "equivalent_wavevectors": 4, "frequency_cm-1": 35, "speed_km_per_s": 4.7, "lifetime_ps": 51, "percent_of_heat": 1.7}], "heat_capacity_weighted_anharmonic_linewidth_percent_of_frequency": 1.5, "cubic_forces_at_classical_thermal_displacements_percent_of_harmonic": 25, "four_phonon_percent_of_heat_carrying_phonons_scattering": 17, "tunnelling_percent_of_conductivity": 2}, "structure": {"cell": {"a": 5.963, "c": 11.097}, "sites": [["Mg", "4a", 0, 0, 0], ["Ge", "4b", 0, 0, 0.5], ["As", "8d", 0.2753, 0.25, 0.125]], "relaxed_in": "r²SCAN", "starting_structure": "a calculated one from the Materials Project"}, "ground_state": {"method": "r²SCAN", "program": "dft", "energy_above_hull_meV_per_atom": 8, "magnetic_order": "none"}, "notes_on_the_results": {"notes": ["The conductivity would be 22% higher without four-phonon scattering, and unchanged in the relaxation-time approximation.", "Our own correction for the longest sound waves, which phono3py's mesh samples poorly, gives 11% of the conductivity.", "A separate calculation of its harmonic spectrum, by frozen waves, found no imaginary mode at its own wavevectors."]}, "run_times": {"this_property": ["Drawing of randomly displaced supercells: 1 s on 4 vCPUs (AMD EPYC).", "r²SCAN single point, 70 runs: from 12 s (24 atoms, 32 k-points) to 51 s (40 atoms, 12 k-points) on 16 vCPUs, summing to 21 min.", "r²SCAN single point, 74 runs: from 12 s (24 atoms, 9 k-points) to 56 s (40 atoms, 6 k-points) on 4 vCPUs (AMD EPYC), summing to 38 min.", "r²SCAN DFPT permittivity and Born charges with their ground state (8 atoms, 147 k-points, 256-point k-mesh for the field's response in a reduced basis): 70 s on one H100 GPU.", "r²SCAN DFPT permittivity and Born charges with their ground state (8 atoms, 432 k-points, 1,176-point k-mesh for the field's response in a reduced basis): 21 min on 16 vCPUs (AMD EPYC).", "phono3py and FourPhonon, phonon Boltzmann transport with three-phonon scattering and randomly sampled four-phonon processes, after a fit of force constants to given forces (8 atoms, 1,210 three-phonon q-points): 2.9 min on 16 vCPUs (Intel Xeon).", "Together these used 15 vCPU-hours and 70 s of an H100."]}}